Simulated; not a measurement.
{"formula": "ScHfInGa", "space_group": "P4mm", "property": "optical response and colour of a metal", "method": {"name": "r²SCAN", "program": "dft", "known_error": "In our tests on 21 metals, its reflectance near 633 nm missed the measured one by 4 percentage points in the median, but by 19 to 28 in copper, TiN and AuAl₂, and in an earlier test by 38 in VN."}, "notes": ["The spectrum is that of independent particles, without local fields or spin–orbit coupling. The free electrons' damping isn't calculated, but taken as 0.1 eV. The transitions between bands are smeared by 0.1 eV, and their lifetimes, which would smooth peaks and dips, are left out.", "A reflectance is a flat surface's at normal incidence, and the colour is that of its mirror reflection in daylight. They and ε are means over polarisations. The film is free-standing and has that mean ε, and the sunlight is AM1.5G. The sphere is far smaller than the wavelength, and a value for a range is a mean over photon energy.", "These are the figures of the magnetic order that is given, and can change much with that order. The plasma energy and colour can be far off if the moments are false.", "The lowest plasmon is taken as the first energy at which ε₁ rises through zero with an ε₂ under 2, or under 5 if that zero is sharp. The strongest peak of energy loss can lie far higher. Over 8 eV ε₁ often grazes zero, so the plasmon can be many eV wide, and another zero could have counted. Its energy hasn't been tested against measurement.", "The remaining notes are on the crystal's structure and ground state.", "r²SCAN can give a metal moments that are too large, or that the real one lacks, and can choose the wrong order."], "caution": "The crystal's structure or ground state is in some doubt; see the notes after the results.", "values": {"unscreened_plasma_energy_of_free_electrons_eV": 4.31, "least_unscreened_plasma_energy_over_polarisations_eV": 3.1, "polarisation_of_plasmon_and_onset": "across c", "lowest_plasmon_eV": 14.18, "interband_onset_eV": null, "reflectance_percent": {"450 nm": 48, "550 nm": 51, "633 nm": 49, "650 nm": 49}, "permittivity_at_633_nm": {"ε1": 4.8, "ε2": 19}, "interband_ε2": {"0.5 eV": 48, "0.75 eV": 33, "1 eV": 26, "1.25 eV": 22, "1.5 eV": 17, "2 eV": 18, "3 eV": 15, "5 eV": 11}, "colour_CIELAB": {"L*": 76, "a*": -1, "b*": 2, "C*": 2}, "sunlight_absorbed_by_an_opaque_piece_percent": 46, "daylight_through_a_10_nm_film_percent": 24, "width_of_hyperbolic_range_eV": 0.0, "absorption_of_a_small_sphere_in_water_um2_per_um3": {"400 to 700 nm": 14, "700 to 1350 nm": 6.5}, "mean_interband_ε2_from_800_to_2500_nm": 27}, "structure": {"cell": {"a": 3.068, "c": 8.496}, "sites": [["Sc", "1a", 0, 0, 0], ["Hf", "1a", 0, 0, 0.4566], ["In", "1b", 0.5, 0.5, 0.7264], ["Ga", "1b", 0.5, 0.5, 0.229]], "relaxed_in": "r²SCAN", "starting_structure": "a calculated one from the Alexandria database"}, "ground_state": {"method": "r²SCAN", "program": "dft", "energy_above_hull_meV_per_atom": 108, "magnetic_order": "ferromagnetic", "kind_of_order_is_decided_in_this_method": false}, "notes_on_the_results": {"notes": ["The free electrons' plasma energy is 4.31 eV (4.8 across c and 3.1 along c). The plasmon is given for light polarised across c, where the crystal conducts best. That polarisation's ε₁ first rises through zero at 1.52 eV, but with an ε₂ of 18 that is too damped to count as a plasmon. The lowest zero that is sharp, or has little loss, is the plasmon at 14.18 eV.", "For light polarised across c, the ε₂ of the transitions between bands is already over 1 at 0.3 eV, the lowest energy that is looked at, so no onset is given. A clear window, in which it stays under 1 just above the plasmon, is looked for only where the plasmon lies under 5 eV.", "The absorption of a small sphere of it in water has no strong, clear peak between 0.5 and 5 eV, but rises to 45 μm² per μm³ by 5 eV. The sphere's plasmon needs ε₁ near −3.5 and a small ε₂.", "From 3.34 eV to 5.55 eV, ε₁ is negative for one polarisation and positive for another, and that is the widest of several such stretches. But to count as hyperbolic it has to be larger in size than ε₂ in both, and no such range is 0.05 eV wide. Within that stretch it comes nearest at 4.30 eV, where ε is −1.7 + 12i across c and 1.3 + 8.9i along c.", "The remaining notes are on the crystal's structure and ground state.", "The magnetic order is undecided, since the lowest states are too close to rank with confidence."]}, "run_times": {"this_property": ["r²SCAN single point with independent-particle optics (4 atoms, 3,200 k-points, 67 bands, k·p interpolation between the k-points, spin-polarised): 4.1 min on 4 vCPUs (Intel Xeon)."]}}